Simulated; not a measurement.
{"formula": "LaPt2Ga3", "space_group": "Cmcm", "property": "Bader charges", "method": {"name": "r²SCAN, with Bader's analysis of the density", "program": "our DFT code", "known_error": "In our tests on over 100 crystals, our DFT code's and VASP's mean charges of an element differed by 0.01 e in the median, and by about 0.3 e at most, in perchlorates, where our DFT code's match a calculation with all the electrons."}, "notes": ["Sites are numbered by element in the order of the structure's list, and are given only where an element's atoms differ by 0.05 e or more.", "A Bader charge is not an oxidation state: in a salt it's usually smaller, and in an alloy it also counts how the atoms share the space.", "Our own script averages the atoms' charges, and gives any maximum of the density on a bond between two like atoms of a non-metal or metalloid to those atoms.", "Electrons between the atoms, as in an electride, count as an atom's unless the density has a maximum there.", "The values leave out spin–orbit coupling."], "structure": {"cell": {"a": 9.968, "b": 8.18, "c": 5.523}, "sites": [["La", "4c", 0, 0.1642, 0.25], ["Pt", "8e", 0.2845, 0, 0], ["Ga", "4c", 0, 0.5569, 0.25], ["Ga", "8g", 0.1726, 0.7826, 0.25]], "relaxed_in": "r²SCAN", "starting_structure": "a guess, made by putting other elements into a known structure and scaling its cell"}, "values": {"mean_charges_e": {"La": 1.52, "Pt": -1.15, "Ga": 0.26}, "charges_of_unlike_sites_e": {"Ga1": 0.32, "Ga2": 0.23}, "mean_basin_volumes_Å3": {"La": 22.7, "Pt": 22.1, "Ga": 15.2}}, "ground_state": {"method": "r²SCAN", "program": "our DFT code", "energy_above_hull_meV_per_atom": 115, "magnetic_order": "none"}, "notes_on_the_results": {"notes": ["The remaining notes are on the crystal's structure and ground state.", "Another structure of this formula, one from Alexandria in space group C2/m, lies 77 meV per atom below the crystal."]}, "run_times": {"this_property": ["Our DFT code, r²SCAN single point with Bader charges (12 atoms, 420 k-points): 11 s on 16 vCPUs (AMD EPYC)."]}}